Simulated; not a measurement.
{"formula": "KMgP3O9", "space_group": "R3", "property": "electric field gradients and quadrupole couplings", "method": {"name": "r²SCAN", "program": "dft", "known_error": "In our tests on 74 crystals, 83 quadrupole couplings of various elements lay typically 10% from the measured ones, and within 25% four times in five, though small ones can be far off."}, "notes": ["The gradients are for atoms at rest. Vzz is the tensor's principal value of largest size. A coupling is the size of eQVzz/h, for the isotope's tabulated quadrupole moment Q (Stone, IAEA, INDC(NDS)-0833, 2021). A site's number counts its element's sites in the structure's order.", "The remaining notes are on the crystal's structure and ground state.", "The gap in r²SCAN is typically 20 to 30% too narrow, by our tests."], "values": {"sites": {"K": {"Vzz_1e21_V_per_m2": -2.5, "asymmetry": 0.0, "isotope": "39K", "quadrupole_coupling_size_MHz": 3.64, "highest_NQR_line_MHz": 1.82}, "Mg": {"Vzz_1e21_V_per_m2": 0.174, "asymmetry": 0.0, "Vzz_axis": "along c", "isotope": "25Mg", "quadrupole_coupling_size_MHz": 0.838, "highest_NQR_line_MHz": 0.251}, "P": {"Vzz_1e21_V_per_m2": -8.33, "asymmetry": 0.45}, "O1": {"Vzz_1e21_V_per_m2": 12.8, "asymmetry": 0.57, "isotope": "17O", "quadrupole_coupling_size_MHz": 7.95, "highest_NQR_line_MHz": 2.26}, "O2": {"Vzz_1e21_V_per_m2": 8.44, "asymmetry": 0.26, "isotope": "17O", "quadrupole_coupling_size_MHz": 5.22, "highest_NQR_line_MHz": 1.55}, "O3": {"Vzz_1e21_V_per_m2": 8.37, "asymmetry": 0.23, "isotope": "17O", "quadrupole_coupling_size_MHz": 5.18, "highest_NQR_line_MHz": 1.54}}}, "structure": {"cell": {"a": 10.184, "c": 7.005}, "sites": [["K", "3a", 0, 0, 0], ["Mg", "3a", 0, 0, 0.4917], ["P", "9b", 0.1031, 0.7595, 0.3594], ["O", "9b", 0.0526, 0.6979, 0.5728], ["O", "9b", 0.0769, 0.888, 0.3204], ["O", "9b", 0.188, 0.0779, 0.6656]], "relaxed_in": "r²SCAN", "starting_structure": "a calculated one from the Open Quantum Materials Database"}, "ground_state": {"method": "r²SCAN", "program": "dft", "energy_above_hull_meV_per_atom": 0, "magnetic_order": "none"}, "run_times": {"this_property": ["r²SCAN single point with electric field gradients (14 atoms, 6×6×6 k-mesh): 28 s on 4 vCPUs (Intel Xeon)."]}}